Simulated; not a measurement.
{"formula": "C5H12N2S", "space_group": "C2/c", "property": "Bader charges", "method": {"name": "r²SCAN+rVV10, with Bader's analysis of the density", "program": "our DFT code", "known_error": "In our tests on over 100 crystals, our DFT code's and VASP's mean charges of an element differed by 0.01 e in the median, and by about 0.3 e at most, in perchlorates, where our DFT code's match a calculation with all the electrons."}, "notes": ["Sites are numbered by element in the order of the structure's list, and are given only where an element's atoms differ by 0.05 e or more.", "A Bader charge is not an oxidation state: in a salt it's usually smaller, and in an alloy it also counts how the atoms share the space.", "Our own script averages the atoms' charges, and gives any maximum of the density on a bond between two like atoms of a non-metal or metalloid to those atoms.", "The remaining notes are on the crystal's structure and ground state.", "In a crystal of molecules, the gap in r²SCAN+rVV10 was typically 35 to 45% narrower than by G₀W₀ in our tests."], "values": {"mean_charges_e": {"C": 0.41, "H": 0.05, "N": -1.25, "S": -0.13}, "charges_of_unlike_sites_e": {"C1": 0.78, "C2": 0.29, "C3": 0.34}, "mean_basin_volumes_Å3": {"C": 8.6, "H": 6.2, "N": 10.9, "S": 30.3}}, "structure": {"cell": {"a": 5.273, "b": 11.979, "c": 10.82, "beta": 95.93}, "sites": [["C", "4e", 0, 0.036, 0.25], ["C", "8f", 0.0133, 0.2005, 0.114], ["C", "8f", 0.1901, 0.4533, 0.9037], ["H", "8f", 0.026, 0.1886, 0.4866], ["H", "8f", 0.049, 0.3892, 0.9189], ["H", "8f", 0.0971, 0.477, 0.3531], ["H", "8f", 0.1468, 0.2699, 0.1319], ["H", "8f", 0.1628, 0.2211, 0.347], ["H", "8f", 0.2247, 0.0179, 0.0052], ["N", "8f", 0.1199, 0.0963, 0.1671], ["S", "4e", 0, 0.8947, 0.25]], "relaxed_in": "r²SCAN+rVV10", "starting_structure": "a measured one from the Crystallography Open Database"}, "ground_state": {"method": "r²SCAN+rVV10", "program": "our DFT code", "energy_above_hull_meV_per_atom": 147, "magnetic_order": "none"}, "notes_on_the_results": {"notes": ["The remaining notes are on the crystal's structure and ground state.", "Another structure of this formula, in space group P2_1/c, made of separate C₅H₁₂N₂S molecules whose atoms are bonded differently, lies 54 meV per atom below the crystal."]}, "run_times": {"this_property": ["Our DFT code, r²SCAN+rVV10 single point with Bader charges (40 atoms, 147 k-points): 17 s on 16 vCPUs (AMD EPYC)."]}}